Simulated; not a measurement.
{"formula": "Y5Mo2O12", "space_group": "P2_1/m", "property": "relaxed structure and formation energy", "method": {"name": "r²SCAN+U (U = 2.7 eV on Mo)", "program": "dft", "known_error": "On oxides and halides with a U in our tests, it missed measured formation enthalpies by 0.03 eV per atom and volumes by 1% on average."}, "notes": ["A learned potential took the relaxation's first steps, and DFT finished it. No distortion of lower symmetry was looked for, except any that an order of spins or orbitals brings, so the crystal may be unstable against one.", "The hull is built from a list of measured and predicted phases of these elements, in the same method. Most of those were relaxed by a learned potential and then loosely by DFT, which in a few left the potential's cell as it was.", "The energies of the metals with a U, and of O₂, F₂ and Cl₂, each have a shift that is fitted to measured formation enthalpies.", "A label such as Y1 counts that element's sites, in the structure's order.", "The formation energy is relative to hcp Y (ferromagnetic in r²SCAN+U, unlike the real metal; the moments lower it by about 40 meV per atom), Mo's fitted energy and O₂'s fitted energy.", "Its gap is called direct or indirect in the zone of the magnetic cell, which is 4 times as large as the crystal's primitive cell and folds its bands.", "The gap in r²SCAN+U may be too narrow, but a U on Mo or W can also open a gap in a crystal that is really a metal.", "r²SCAN+U can choose the wrong magnetic order, or give one to a crystal that really has none.", "With a U, an order of the d orbitals can distort a crystal far more than it really does."], "caution": "Some of these results are doubtful; see the notes after them.", "values": {"formation_energy_eV_per_atom": -3.351, "energy_above_hull_meV_per_atom": 0, "band_gap_eV": 1.4, "gap_is_direct": false, "least_direct_gap_eV": 1.43, "density_g_per_cm3": 5.46, "volume_Å3_per_atom": 13.25, "magnetic_order": "antiferromagnetic", "kind_of_order_is_decided_in_this_method": true, "net_moment_μB_per_formula_unit": 0.0, "dimensions_of_bonding": 3, "is_polar": false, "nearest_neighbours_Å": {"Mo–O": 1.88, "Y–O": 2.21}, "neighbours": {"Y1": "6 O (1 at 2.21, 1 at 2.25 and 4 at 2.32 Å) [YO₆ octahedron, angles 78 to 104°]", "Y2 and Y3": "7 O at 2.26 to 2.51 Å", "Mo1": "6 O at 1.88 to 2.13 Å and 1 Mo at 2.60 Å [MoO₆ octahedron, uneven bonds, angles 81 to 99°]", "Mo2": "6 O at 1.95 to 2.10 Å and 1 Mo at 2.60 Å [MoO₆ octahedron, angles 82 to 98°]", "O1 and O2": "2 Mo at 1.94 to 2.05 Å and 1 Y at 2.21 to 2.25 Å", "O3 and O4": "2 Mo at 2.07 to 2.13 Å and 2 Y at 2.28 to 2.36 Å", "O5 and O7": "1 Mo at 1.88 to 1.97 Å and 3 Y at 2.26 to 2.51 Å", "O6 and O8": "4 Y at 2.27 to 2.33 Å"}, "shortest_distances_of_other_pairs_Å": {"Y–Mo": 3.32, "Y–Y": 3.48}, "lowest_mixture_of_other_formulas": [{"formula": "Y6MoO12", "space_group": "R-3", "share_of_atoms": 0.5, "formation_energy_eV_per_atom": -3.595, "structure_is_by_analogy": true}, {"formula": "Y2Mo2O7", "space_group": "I4_1/a", "share_of_atoms": 0.434, "formation_energy_eV_per_atom": -2.962, "structure_is_from": "the Materials Project"}, {"formula": "Y2O3", "space_group": "Ia-3", "share_of_atoms": 0.066, "formation_energy_eV_per_atom": -3.96, "structure_is_from": "the Materials Project"}], "energy_above_that_mixture_meV_per_atom": -7}, "measured": ["Measured on Y5Mo2O12 (C2/m): volume 13.10 Å³/atom (diffraction)."], "structure": {"cell": {"a": 5.778, "b": 11.668, "c": 7.47, "beta": 90.04}, "sites": [["Y", "2e", 0.2452, 0.25, 0.1231], ["Y", "4f", 0.2517, 0.5552, 0.1111], ["Y", "4f", 0.2564, 0.5623, 0.6455], ["Mo", "2e", 0.0347, 0.25, 0.6267], ["Mo", "2e", 0.4845, 0.25, 0.6218], ["O", "2e", 0.2492, 0.25, 0.8274], ["O", "2e", 0.2634, 0.25, 0.4243], ["O", "2e", 0.7594, 0.25, 0.4374], ["O", "2e", 0.7591, 0.25, 0.8041], ["O", "4f", 0.0022, 0.5902, 0.3803], ["O", "4f", 0.0021, 0.5934, 0.8738], ["O", "4f", 0.4827, 0.5822, 0.3689], ["O", "4f", 0.4991, 0.5971, 0.8805]], "relaxed_in": "r²SCAN+U (U = 2.7 eV on Mo)", "before_relaxation": {"source": "a calculated one from the Open Quantum Materials Database", "space_group": "Pmmn", "origin_choice": 2, "cell": {"a": 5.72, "b": 11.654, "c": 7.515}, "sites": [["Y", "2a", 0.25, 0.25, 0.1252], ["Y", "4e", 0.25, 0.5564, 0.1112], ["Y", "4e", 0.25, 0.5642, 0.6457], ["Mo", "4f", 0.0317, 0.25, 0.6266], ["O", "2a", 0.25, 0.25, 0.42], ["O", "2a", 0.25, 0.25, 0.8318], ["O", "2b", 0.25, 0.75, 0.1908], ["O", "2b", 0.25, 0.75, 0.5598], ["O", "8g", 0.002, 0.5953, 0.8769], ["O", "8g", 0.007, 0.5856, 0.3744]]}}, "notes_on_the_results": {"notes": ["The crystal's relaxation began in space group Pmmn with 38 atoms in the primitive cell, and didn't keep that symmetry.", "Another structure of this formula, a measured one (COD 1005000) in space group C2/m, lies 7 meV per atom above the crystal.", "Against the structure on which the magnetic orders were first compared, the lowest one's relaxation strains the crystal by up to 1.1% and shifts atoms by up to 0.11 Å.", "Occupations of the d shells' natural orbitals, out of 1 for each spin, with U = 2.7 eV on Mo: Mo2, majority 0.95, 0.79, 0.38, 0.34, 0.29 and minority 0.36, 0.33, 0.32, 0.24, 0.19; Mo1, majority 0.86, 0.41, 0.36, 0.33, 0.32 and minority 0.45, 0.40, 0.36, 0.31, 0.30.", "The electrons with a U may settle in several states, and this is the lowest that a search found in this cell. The orbitals with a U have less symmetry than the starting structure, and the atoms were free to follow.", "A U works against bonds between atoms of Mo or W, and favours moments in their place: in our tests with r²SCAN, it removed the pairs of MoO₂'s measured structure, and took the real La₂Mo₂O₇ from 9 to 67 meV per atom above the hull. Here such atoms have moments and lie near enough to bond, so those moments, the structure and any gap may be false."]}, "run_times": {"relaxation_and_ground_state": ["The learned potential PET-MAD, first guess at the structure, which DFT may not use (38 atoms): 11 s on 4 vCPUs (Intel Xeon).", "r²SCAN+U single point, 3 runs (38 atoms): from 31 s (16 k-points, light settings) to 78 s (16 k-points, spin-polarised) on 4 vCPUs, summing to 2.7 min.", "r²SCAN+U single point, 57 runs (spin-polarised): from 25 s (38 atoms, 24 k-points, light settings) to 18 min (152 atoms, 9 k-points, light settings) on 16 vCPUs, summing to 2.6 h.", "r²SCAN+U single point, 2 runs (spin-polarised): 4.3 min (76 atoms, 100 k-points) and 11 min (152 atoms, 24 k-points) on 32 vCPUs.", "r²SCAN+U relaxation, 8 runs: from 57 s (38 atoms, 16 k-points, spin-polarised, 2 steps) to 33 min (76 atoms, 48 k-points, spin-polarised, 8 steps) on 16 vCPUs, summing to 61 min.", "r²SCAN+U relaxation (152 atoms, 9 k-points, spin-polarised, 18 steps): 2.0 h on 32 vCPUs (AMD EPYC).", "r²SCAN+U search for the lowest filling of the orbitals, 3 runs (38 atoms, spin-polarised, light settings): from 5.4 min (6 k-points) to 8.2 min (8 k-points) on 4 vCPUs (Intel Xeon), summing to 20 min.", "r²SCAN+U search for the lowest filling of the orbitals (152 atoms, 4 k-points, spin-polarised, light settings): 14 min on 32 vCPUs (AMD EPYC).", "r²SCAN+U single point with band energies, 2 runs (152 atoms, 24 k-points, spin-polarised): 16 min (bands at 23 k-points) and 23 min (bands at 36 k-points) on 32 vCPUs (AMD EPYC).", "Together these used 162 vCPU-hours."]}}